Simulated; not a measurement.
{"formula": "Co2TiAl", "space_group": "Fm-3m", "property": "altermagnetism and spin splitting", "method": {"name": "r²SCAN", "program": "dft", "known_error": "Its classing of a given order agreed with a second analysis for all 137 antiferromagnets in our tests, so it is as sure as the calculated order and structure."}, "notes": ["The remaining notes are on the crystal's structure and ground state.", "r²SCAN can give a metal moments that are too large, or that the real one lacks, and can choose the wrong order."], "caution": "The crystal's structure or ground state is in some doubt; see the notes after the results.", "values": {"is_altermagnet": false, "largest_spin_moment_within_a_sphere_μB": 1.11}, "measured": ["Measured: ordered moment 0.35 μB (for Co)."], "structure": {"cell": {"a": 5.821}, "sites": [["Co", "8c", 0.25, 0.25, 0.25], ["Ti", "4a", 0, 0, 0], ["Al", "4b", 0.5, 0.5, 0.5]], "relaxed_in": "r²SCAN", "starting_structure": "a calculated one from the Materials Project"}, "ground_state": {"method": "r²SCAN", "program": "dft", "energy_above_hull_meV_per_atom": 0, "magnetic_order": "antiferromagnetic"}, "notes_on_the_results": {"notes": ["In the calculated order, spins are opposed in 1/3 of the Co–Co pairs at 2.91 Å and in 2/3 at 4.12 Å. The real crystal's pattern can be another.", "It isn't an altermagnet, since a translation takes one spin's atoms to the other's, which makes the two spins' bands the same at every k-point. None of the orders that were searched is one.", "The remaining notes are on the crystal's structure and ground state.", "In its magnetic order, a distortion strains the crystal by up to 2.2%, which is averaged out in the structure that is given."]}}